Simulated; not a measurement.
{"formula": "Ag2TiI6O18", "space_group": "R-3", "property": "lattice thermal conductivity", "of": {"temperature_K": 600}, "method": {"name": "the phonons' Boltzmann equation with three-phonon, four-phonon and isotope scattering, and wave-like tunnelling between branches, on forces from r²SCAN", "program": "The DFT code, phono3py 4.13 and FourPhonon 1.3, with our own scripts for the force constants", "known_error": "In our tests near 300 K, some in PBEsol, crystals that were too anharmonic for this method or had imaginary modes came out at 0.3 to 4 times the measured value."}, "notes": ["Wavevectors q are in the reciprocal axes of the conventional cell.", "The values leave out spin–orbit coupling.", "The remaining notes are on the crystal's structure and ground state.", "r²SCAN puts Cu's and Ag's filled d levels too high, so such a compound's gap is typically 0.8 to 1.5 eV too narrow, and can close.", "With spin–orbit coupling a gap in r²SCAN is usually too narrow, so it needn't be nearer the real one than the gap without."], "caution": "Some of these results are doubtful; see the notes after them.", "structure": {"cell": {"a": 10.895, "c": 11.394}, "sites": [["Ag", "6c", 0, 0, 0.3159], ["Ti", "3a", 0, 0, 0], ["I", "18f", 0.005, 0.397, 0.7735], ["O", "18f", 0.0721, 0.5767, 0.3585], ["O", "18f", 0.0773, 0.5518, 0.112], ["O", "18f", 0.0818, 0.1675, 0.101]], "relaxed_in": "r²SCAN", "starting_structure": "a measured one from the Crystallography Open Database"}, "values": {"conductivity_W_per_m_K": null}, "ground_state": {"method": "r²SCAN", "program": "dft", "energy_above_hull_meV_per_atom": 1, "magnetic_order": "none"}, "notes_on_the_results": {"notes": ["The conductivity isn't settled, since at 600 K the calculated widths of its phonons are on average 12.7% of their frequencies, and we trust this perturbation theory only up to 8%. The fitted force constants give no imaginary phonon.", "The solution itself came to 0.96 W/(m K), as a mean over directions. That and the figures below may be far off, and count as no values. In our tests, crystals that were too anharmonic mostly came out at 0.4 to 0.9 times their measured conductivities, but CuI at 4 times. The force constants were fitted to the forces in 52 randomly displaced supercells, with Born charges found by perturbation theory with r²SCAN.", "By direction, the solution came to 1.05 W/(m K) in the plane of a and b, and 0.79 along c.", "The heat capacity is 2.66 MJ/(m³ K). In displacements as large as classical thermal motion's, the cubic forces are 22% of the harmonic ones. The strongest bonds set that figure, which says little of a loosely held atom. Over all the modes, most of which carry little heat, the phonons' widths are on average 12.7% of their frequencies. Four-phonon collisions make 25% of the scattering of those that carry the heat.", "Half of the heat is carried by phonons below 41 cm⁻¹, and nine tenths below 382, in a spectrum that reaches 810 and whose widest gap runs from 480 to 572. Half is carried by free paths of over 0.78 nm, in modes that hold 1.6% of the heat capacity. Half is carried by phonons that are faster than 1.7 km/s, and half by those that live longer than 0.83 ps. These medians follow whichever modes still carry the heat, so more scattering can raise them.", "By frequency, in steps of 100 cm⁻¹ from zero, the shares of the heat are 63, 14, 7, 7, 3, 1 and 3%, with 3% above 700. By branch, counted from the lowest at each wavevector, the first 6 carry 17, 21, 10, 3, 2 and 1%, and the other 75 together 46%.", "These are the 8 modes with the largest shares of the heat on this mesh of 225 wavevectors, each with its number of equivalent wavevectors, its frequency, speed and lifetime, and their joint share: branch 2 at q = (1/5, 0, 0), ×6, 16 cm⁻¹, 2.8 km/s, 7.0 ps, 9.3%; branch 3 at q = (1/5, 0, 0), ×6, 25 cm⁻¹, 3.5 km/s, 3.5 ps, 7.1%; branch 1 at q = (1/5, 0, 0), ×6, 9 cm⁻¹, 2.4 km/s, 5.7 ps, 5.5%; branch 2 at q = (0, 1/5, 1/3), ×6, 27 cm⁻¹, 2.3 km/s, 3.0 ps, 3.1%; branch 1 at q = (1/5, 0, 1/3), ×6, 14 cm⁻¹, 1.8 km/s, 2.9 ps, 1.8%; branch 2 at q = (1/5, 1/5, 0), ×6, 27 cm⁻¹, 2.2 km/s, 2.6 ps, 1.8%; branch 1 at q = (0, 1/5, 1/3), ×6, 20 cm⁻¹, 2.0 km/s, 2.3 ps, 1.8%; branch 2 at q = (1/5, 0, 1/3), ×6, 23 cm⁻¹, 1.8 km/s, 2.3 ps, 1.5%. The modes nearest Γ also stand for the longer waves that the mesh misses, so their shares, and those of the lowest frequencies, depend on the mesh. The four-phonon rates are sampled at random, so the lifetime and share of a mode that is scattered mostly that way can be far off.", "It would be 10% higher without four-phonon scattering, the same with one isotope of each element, and the same by relaxation times, which treat every collision as resisting the flow. Tunnelling between modes gives 73% of it, or 0.71 W/(m K), which is left out of the shares of the heat above. Our own correction for the longest sound waves, which phono3py's mesh samples poorly, gives 3% of the conductivity. In grains of 100 nm, whose walls scatter every phonon, it is 0.95 W/(m K), or 99% as much. That includes 0.71 W/(m K) of tunnelling, which was calculated again with the walls' scattering added to the modes' widths. Of the heat in those grains, tunnelling aside, half is carried below 46 cm⁻¹ and nine tenths below 390, and the lowest three branches carry 45%. With tunnelling, the conductivity within such a grain is 1.04 W/(m K) along a, 1.04 along b and 0.78 along c. Tunnelling isn't calculated again for the mean values without four-phonon scattering and with one isotope of each element, but is held at 0.71 W/(m K).", "By the fitted force constants, the lowest optical mode at Γ is 37 cm⁻¹, moving the atoms mostly along c, with 98% of its kinetic energy on Ag; and the lowest mode of the waves that double the cell, at q = (1/2, 0, 1/2), is 23 cm⁻¹, moving the atoms mostly perpendicular to c, with 49% of its kinetic energy on I, 25% on Ag and 20% on O. Under 40 cm⁻¹ the fit can be off by tens of cm⁻¹, and can hide a weak instability. A mode can be low because its atoms are heavy, so these shares needn't show which atom is held most loosely.", "At 600 K its phonons are strongly damped. Heat then also shifts their frequencies, which is left out, and can change the value by a third or more.", "A separate calculation of its harmonic spectrum, by frozen waves, found no imaginary mode at its own wavevectors."]}, "run_times": {"this_property": ["Drawing of randomly displaced supercells: 2 s on 4 vCPUs (Intel Xeon).", "r²SCAN single point, 56 runs: from 7 s (81 atoms, 4 k-points) to 50 s (135 atoms, 2×2×2 k-mesh) on 16 vCPUs, summing to 21 min.", "r²SCAN DFPT permittivity and Born charges with their ground state (27 atoms, 54 k-points, further k-points of its own for the field's response): 42 s on 16 vCPUs (AMD EPYC).", "phono3py and FourPhonon, phonon Boltzmann transport with three-phonon scattering and randomly sampled four-phonon processes, after a fit of force constants to given forces (27 atoms, 225 three-phonon q-points): 5.9 min on 16 vCPUs (AMD EPYC).", "Together these used 7.4 vCPU-hours."]}}